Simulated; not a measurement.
{"formula": "ZnAuF6", "space_group": "P2_1/c", "property": "electric field gradients and quadrupole couplings", "method": {"name": "r²SCAN", "program": "dft", "known_error": "These runs use the DFT code's usual PAW data, as the ground state did."}, "notes": ["The gradients are for atoms at rest. Vzz is the tensor's principal value of largest size. A coupling is the size of eQVzz/h, for the isotope's tabulated quadrupole moment Q (Stone, IAEA, INDC(NDS)-0833, 2021). A site's number counts its element's sites in the structure's order.", "Spin–orbit coupling is left out, which can move the gradients at and beside Au. In our tests it moved some heavy elements' by next to nothing, and Bi's in Bi₂Se₃ by over half.", "The gradients are those of the magnetic state, whose order, uneven filling of the orbitals or slight distortion can give a site a gradient or an asymmetry that the structure's symmetry forbids. Where it makes a site's atoms differ, the largest is given. An NQR line leaves out the hyperfine field of that order, which would split it.", "The remaining notes are on the crystal's structure and ground state.", "r²SCAN can choose the wrong magnetic order, or give one to a crystal that really has none."], "caution": "The crystal's structure or ground state is in some doubt; see the notes after the results.", "values": {"sites": {"Zn": {"Vzz_1e21_V_per_m2": -7.24, "asymmetry": 0.05, "isotope": "67Zn", "quadrupole_coupling_size_MHz": 21.4, "highest_NQR_line_MHz": 6.41}, "Au": {"Vzz_1e21_V_per_m2": -22.9, "asymmetry": 0.07, "Vzz_axis": "towards a neighbouring F", "isotope": "197Au", "quadrupole_coupling_size_MHz": 303, "highest_NQR_line_MHz": 152}, "F1": {"Vzz_1e21_V_per_m2": 17.5, "asymmetry": 0.34}, "F2": {"Vzz_1e21_V_per_m2": 25.7, "asymmetry": 0.14}, "F3": {"Vzz_1e21_V_per_m2": 25.4, "asymmetry": 0.15}}}, "structure": {"cell": {"a": 5.245, "b": 5.422, "c": 9.04, "beta": 123.32}, "sites": [["Zn", "2a", 0, 0, 0], ["Au", "2d", 0.5, 0, 0.5], ["F", "4e", 0.0963, 0.2009, 0.4319], ["F", "4e", 0.2749, 0.6915, 0.4404], ["F", "4e", 0.3783, 0.0433, 0.2552]], "relaxed_in": "r²SCAN", "starting_structure": "a calculated one from the Alexandria database"}, "ground_state": {"method": "r²SCAN", "program": "dft", "energy_above_hull_meV_per_atom": 55, "magnetic_order": "antiferromagnetic"}, "notes_on_the_results": {"notes": ["Among the atoms of Au, Vzz lies along 2 different directions.", "By Löwdin's projections in the DFT code, Au's d orbitals hold 8.51 electrons, and dxy + dx²−y² − (dxz + dyz)/2 − dz² is −0.44, with z along the axis of Vzz. These counts move charge from anions to cations, so they compare only between sites with like neighbours, and to about 0.03 electron. A positive imbalance makes Vzz more positive, but uneven p orbitals, which aren't counted, often outweigh it.", "The gradient at Au is less sure than the known error says. Those of linear gold(I) were 11 to 38% too small, and those of square-planar gold(III) up to 1.9 mm/s off, most of all where the measured one is near zero.", "The remaining notes are on the crystal's structure and ground state.", "Without a U, the gap in r²SCAN of a compound with moments on an open d shell can be several times too narrow."]}, "run_times": {"this_property": ["r²SCAN single point with electric field gradients (32 atoms, 96 k-points, spin-polarised): 97 s on 16 vCPUs (Intel Xeon).", "r²SCAN single point (32 atoms, 96 k-points, spin-polarised): 83 s on 16 vCPUs (AMD EPYC).", "Together these used 48 vCPU-minutes."]}}